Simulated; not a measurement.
{"formula": "VMoO5", "space_group": "P4/n", "property": "the gap and the moments in a hybrid functional", "method": {"name": "a hybrid functional, starting from the crystal as relaxed in r²SCAN+U+rVV10 (U = 1 eV on V and 2.7 eV on Mo)", "program": "dft", "settings": {"hybrid": "B3LYP"}, "run_in": "B3LYP", "as_run": ["The DFT code calculated the crystal as relaxed in r²SCAN+U+rVV10, with no atom moved and in its magnetic order, in B3LYP, which has 20% exact exchange at every range, with parameters fitted to molecules."], "in_general": "Bands and any moments are made self-consistent in the hybrid from the ground state's magnetic order, with atoms held and without spin–orbit coupling. The less a crystal screens, the more exact exchange it needs. In our tests against 125 nonmagnetic solids' measured gaps, HSE06 was mostly nearer where PBE0 gave under 5 eV, which averaged 0.5 too wide. PBE0 was nearer above. Beyond 6.5 eV both fell short. The DFT code gives the levels and the moments, and our own scripts find the band edges among them."}, "structure": {"origin_choice": 2, "cell": {"a": 6.552, "c": 4.127}, "sites": [["V", "2c", 0.25, 0.25, 0.3434], ["Mo", "2a", 0.25, 0.75, 0], ["O", "2c", 0.25, 0.25, 0.7325], ["O", "8g", 0.0367, 0.6911, 0.7563]], "relaxed_in": "r²SCAN+U+rVV10 (U = 1 eV on V and 2.7 eV on Mo)", "starting_structure": "a measured one from the Crystallography Open Database"}, "values": {"band_gap_by_B3LYP_in_eV": 3.3}, "notes_on_the_results": {"notes": ["The DFT code calculated the crystal as relaxed in r²SCAN+U+rVV10, with no atom moved and in its magnetic order, in B3LYP, which has 20% exact exchange at every range, with parameters fitted to molecules.", "Band gap (B3LYP): 3.30 eV, indirect, from A to M. The least direct gap is 3.32 eV, at M. r²SCAN+U+rVV10's own gap is 1.81 eV, and direct.", "Moments in B3LYP: V 0.67 (0.67 before) μB, with a net moment of 0.00 μB per formula unit."]}, "run_times": {"this_calculation": ["B3LYP single point with band energies (14 atoms, 54 k-points, bands at 5 k-points, spin-polarised): 83 s on 16 vCPUs (AMD EPYC)."]}}